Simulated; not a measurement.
{"material": "Ca₀.₅Pb₀.₅Sn₀.₅Ge₀.₅O₃/BiSc₀.₇₅In₀.₂₅O₃ on DyScO₃(001)", "family": "junctions of perovskite oxides", "design": {"substrate": "DyScO3", "face": "001", "first": "Ca0.5Pb0.5Sn0.5Ge0.5O3", "second": "BiSc0.75In0.25O3"}, "junction": "Ca₀.₅Pb₀.₅Sn₀.₅Ge₀.₅O₃/BiSc₀.₇₅In₀.₂₅O₃ on DyScO₃(001)", "structure": "perovskite", "substrate": "DyScO₃", "face": "(001)", "method": {"program": "dft", "version": "0.2.0 for most permittivities and relaxations of superlattices", "settings": "PAW at 520 eV. Each layer is relaxed in r²SCAN as a strained bulk crystal. Its band edges are those of a dielectric-dependent hybrid, which is PBE0 with its share of exact exchange set once to the inverse of the layer's electronic permittivity in r²SCAN. r²SCAN adds the shifts from a finer k-mesh and from spin–orbit coupling. The potentials at the atoms of an r²SCAN superlattice line up the two layers, whose middles are held while the interfaces relax, and the barriers are the mean of its two interfaces'."}, "check_against_measurements": {"summary": "The barrier for holes was compared with five measured junctions (Schafranek et al., 2011; Treske et al., 2015; Baniecki et al., 2017; Kim et al., 2019; Hoffmann et al., 2026), which are too few for a verdict. Two of the five are photoemission values that their authors think 0.3 and 0.4 eV too small, and two more junctions were left out since laboratories disagree. Its mean error was 0.58 eV in a value, more than the measured values' mean size of 0.34 eV, and 0.43 eV in a change between two junctions, which beats predicting no change (0.73 eV) only through one of the five. Two barriers calculated as 1.1 eV were measured as 0.16 and 0.30 eV, and one calculated as −0.54 eV as 0.15 eV. HSE06, which hadn't been chosen beforehand, did better on the same five, with 0.37 eV in a value and 0.16 eV in a change. The barrier for electrons did worse than predicting no change, with a mean error of 1.2 eV on six junctions, whose values were derived from valence offsets and gaps, or from tunnelling fits that their authors call underestimates (Kim et al., 2017 and 2019; Cho et al., 2021). Alloys and the gaps are unchecked.", "properties": {"barrier for holes": {"bar": "missed, with too few cases, an error in a change of 0.43 eV, against a bar of 0.35 and 0.73 for predicting no change, and an error in a value of 0.58 eV, against a bar of 0.17", "least_change_taken_as_resolved": "0.75 eV"}}, "failed": {"barrier for electrons": "an error in a change of 0.83 eV, against a bar of 0.13 and 0.27 for predicting no change"}}, "warnings": "An alloy is one small ordered cell, the interfaces are undoped, and the atoms don't vibrate. Whether a layer could be grown, or would relax its strain, separate or take another structure, is untested. Each bulk layer keeps a centre of inversion, so a ferroelectric is calculated unpolarised. The superlattice's free planes can polarise. In five junctions with a titanate, barring their moves in the plane changed the r²SCAN line-up by up to 0.05 eV. Relaxed in the DFT code's r²SCAN, eleven alloys' lattice constants lay from 0.1% below to 0.8% above the interpolated ones, so an alloy's strains can be out by that much. Two B cations in equal amounts are in rock-salt order, whose gap may be far from a random alloy's. The layers share an AO plane at one interface and a BO₂ plane at the other, and the barriers are the mean of the two. Those planes leave no charge even where the cations' valences differ, so any electron gas is left out.", "definitions": "The barrier for electrons is the second layer's conduction edge less the first's, and that for holes is the first's valence edge less the second's. Of the four methods, the last is the result, and the only one that the check against measurements speaks of. The substrate only sets the lattice in the plane. Strain is positive under tension, against a lattice that in an alloy is interpolated linearly between calculated ones.", "barriers_from_the_first_layer_into_the_second_eV": {"r²SCAN": {"electrons": 1.505, "holes": 0.104}, "HSE06": {"electrons": 1.575, "holes": 0.059}, "dielectric-dependent hybrid": {"electrons": 1.481, "holes": -0.095}, "that hybrid with spin–orbit coupling": {"electrons": 0.982, "holes": -0.058}}, "calculated_alignment": "between straddling and staggered, as one barrier is under 0.1 eV", "layers": [{"material": "Ca₀.₅Pb₀.₅Sn₀.₅Ge₀.₅O₃", "is_an_ordered_model_of_an_alloy": true, "strains_along_the_cell_vectors_in_the_plane_percent": [0.98, 0.98], "principal_strains_in_the_plane_percent": [0.98, 0.98], "strain_along_the_growth_percent": -0.74, "mean_bonds_A": {"Sn–O": 2.067, "Ge–O": 1.915}, "mean_B_O_B_angles_degrees": {"in the plane": 160.0, "across the plane": 157.1}, "electronic_permittivity_r2scan": 4.85, "share_of_exact_exchange": 0.206, "orbitals_of_the_edges_r2scan": {"valence": {"O 2s": 0.008, "O 2p": 0.656, "Sn 5p": 0.007, "Pb 6s": 0.318, "Pb 6p": 0.005}, "conduction": {"O 2s": 0.145, "O 2p": 0.295, "Sn 5s": 0.293, "Ge 4s": 0.227, "Ca 4s": 0.008, "Pb 6s": 0.029}}, "gap_eV": {"r²SCAN": 1.71, "HSE06": 2.353, "dielectric-dependent hybrid": 2.714, "that hybrid with spin–orbit coupling": 2.692}, "structure_before_relaxing_A": {"symbols": ["O", "O", "O", "O", "O", "O", "O", "O", "O", "O", "O", "O", "Sn", "Ge", "Ge", "Sn", "Ca", "Pb", "Ca", "Pb"], "cell": [[5.567, 0.0, 0.0], [0.0, 5.567, 0.0], [0.0, 0.0, 7.751533]], "positions": [[1.252575, 1.530925, -0.193777], [4.036075, 1.252575, 0.193777], [1.530925, 4.314425, -0.193777], [4.314425, 4.036075, 0.193777], [0.278366, 0.0, 1.937883], [2.505134, 2.7835, 1.937883], [1.252575, 1.530925, 4.069544], [4.036075, 1.252575, 3.681989], [1.530925, 4.314425, 4.069544], [4.314425, 4.036075, 3.681989], [-0.278366, 0.0, 5.81365], [3.061866, 2.7835, 5.81365], [0.0, 0.0, 0.0], [2.7835, 2.7835, 0.0], [0.0, 0.0, 3.875766], [2.7835, 2.7835, 3.875766], [2.7835, 0.0, 1.937883], [0.0, 2.7835, 1.937883], [2.7835, 0.0, 5.81365], [0.0, 2.7835, 5.81365]]}, "structure_after_relaxing_A": {"symbols": ["O", "O", "O", "O", "O", "O", "O", "O", "O", "O", "O", "O", "Sn", "Ge", "Ge", "Sn", "Ca", "Pb", "Ca", "Pb"], "cell": [[5.567, 0.0, 0.0], [0.0, 5.567, 0.0], [-0.043712, -0.062896, 7.739605]], "positions": [[1.294322, 1.489016, 7.493637], [3.92716, 1.250519, 0.303203], [1.596128, 4.253585, 7.436402], [4.228966, 4.015088, 0.245968], [0.421197, -0.053403, 2.016983], [2.462183, 2.927418, 1.853466], [1.226477, 1.385893, 4.141047], [4.048778, 1.159979, 3.545653], [1.47451, 4.344125, 4.193953], [4.29681, 4.118211, 3.598558], [5.102091, -0.009493, 5.722622], [3.061105, 2.576686, 5.886139], [0.0, 0.0, 0.0], [2.7835, 2.7835, -0.0], [-0.021856, -0.031448, 3.869803], [2.761644, 2.752052, 3.869803], [2.806284, -0.18315, 1.920883], [-0.07169, 2.699566, 1.938628], [2.717004, 0.120254, 5.818722], [0.027978, 2.804538, 5.800977]]}}, {"material": "BiSc₀.₇₅In₀.₂₅O₃", "is_an_ordered_model_of_an_alloy": true, "strains_along_the_cell_vectors_in_the_plane_percent": [-2.69, -2.69], "principal_strains_in_the_plane_percent": [-2.69, -2.69], "strain_along_the_growth_percent": 2.66, "mean_bonds_A": {"In–O": 2.152, "Sc–O": 2.103}, "mean_B_O_B_angles_degrees": {"in the plane": 141.6, "across the plane": 145.0}, "electronic_permittivity_r2scan": 5.94, "share_of_exact_exchange": 0.168, "orbitals_of_the_edges_r2scan": {"valence": {"O 2p": 0.759, "Sc 3d": 0.019, "Bi 6s": 0.191, "Bi 6p": 0.02}, "conduction": {"O 2s": 0.159, "O 2p": 0.153, "In 5s": 0.036, "Sc 4s": 0.009, "Sc 3d": 0.14, "Bi 6s": 0.008, "Bi 6p": 0.492}}, "gap_eV": {"r²SCAN": 3.319, "HSE06": 3.988, "dielectric-dependent hybrid": 4.101, "that hybrid with spin–orbit coupling": 3.616}, "structure_before_relaxing_A": {"symbols": ["O", "O", "O", "O", "O", "O", "O", "O", "O", "O", "O", "O", "In", "Sc", "Sc", "Sc", "Bi", "Bi", "Bi", "Bi"], "cell": [[5.567, 0.0, 0.0], [0.0, 5.567, 0.0], [0.0, 0.0, 8.224559]], "positions": [[1.252575, 1.530925, -0.205607], [4.036075, 1.252575, 0.205607], [1.530925, 4.314425, -0.205607], [4.314425, 4.036075, 0.205607], [0.27836, 0.0, 2.05614], [2.50514, 2.7835, 2.05614], [1.252575, 1.530925, 4.317886], [4.036075, 1.252575, 3.906673], [1.530925, 4.314425, 4.317886], [4.314425, 4.036075, 3.906673], [-0.27836, 0.0, 6.168419], [3.06186, 2.7835, 6.168419], [0.0, 0.0, 0.0], [2.7835, 2.7835, 0.0], [0.0, 0.0, 4.11228], [2.7835, 2.7835, 4.11228], [2.7835, 0.0, 2.05614], [0.0, 2.7835, 2.05614], [2.7835, 0.0, 6.168419], [0.0, 2.7835, 6.168419]]}, "structure_after_relaxing_A": {"symbols": ["O", "O", "O", "O", "O", "O", "O", "O", "O", "O", "O", "O", "In", "Sc", "Sc", "Sc", "Bi", "Bi", "Bi", "Bi"], "cell": [[5.567, 0.0, 0.0], [0.0, 5.567, 0.0], [0.006866, -0.006925, 8.306498]], "positions": [[1.058022, 1.744692, 7.807883], [3.783007, 1.065256, 0.489155], [1.790858, 4.494819, 7.817344], [4.515844, 3.815384, 0.498616], [0.644666, 0.159232, 2.118283], [2.159757, 2.942909, 2.08167], [1.039632, 1.725514, 4.60907], [3.827602, 1.05921, 3.694152], [1.746263, 4.500865, 4.612346], [4.534234, 3.834562, 3.697428], [4.9292, -0.166156, 6.188215], [3.414109, 2.617166, 6.224828], [-0.0, -0.0, -0.0], [2.7835, 2.7835, -0.0], [0.003433, -0.003462, 4.153249], [2.786933, 2.780038, 4.153249], [2.848616, -0.215169, 2.095395], [-0.054035, 2.577096, 2.102459], [2.72525, 0.208244, 6.211103], [0.060901, 2.98298, 6.204039]]}}], "superlattice": {"thicknesses_A": {"BiSc₀.₇₅In₀.₂₅O₃": 22.8, "Ca₀.₅Pb₀.₅Sn₀.₅Ge₀.₅O₃": 25.2}, "atoms_held": [1, 3, 6, 8, 11, 14, 17, 20, 23, 26, 29, 31, 34, 36, 39, 42, 45, 48, 51, 53, 56, 59, 63, 66, 70, 73, 76, 79, 82, 85, 89, 92, 95, 98, 102, 105, 108, 111, 115, 118], "structure_before_relaxing_A": {"symbols": ["O", "O", "O", "O", "O", "O", "O", "O", "O", "O", "O", "O", "O", "O", "O", "O", "O", "O", "O", "O", "O", "O", "O", "O", "O", "O", "O", "O", "O", "O", "O", "O", "O", "In", "In", "In", "Sc", "Sc", "Sc", "Sc", "Sc", "Sc", "Sc", "Sc", "Bi", "Bi", "Bi", "Bi", "Bi", "Bi", "Bi", "Bi", "Bi", "Bi", "Bi", "O", "O", "O", "O", "O", "O", "O", "O", "O", "O", "O", "O", "O", "O", "O", "O", "O", "O", "O", "O", "O", "O", "O", "O", "O", "O", "O", "O", "O", "O", "O", "O", "O", "O", "O", "O", "O", "O", "O", "Sn", "Sn", "Sn", "Ge", "Ge", "Ge", "Ge", "Ge", "Ge", "Ge", "Sn", "Sn", "Sn", "Ca", "Ca", "Ca", "Pb", "Pb", "Pb", "Ca", "Ca", "Ca", "Ca", "Pb", "Pb", "Pb"], "cell": [[5.567, 0.0, 0.0], [0.0, 5.567, 0.0], [-0.123182, -0.223456, 47.996586]], "positions": [[0.927974, 1.528161, 47.497971], [1.058022, 1.744692, 7.807883], [1.064888, 1.737767, 16.114381], [3.789873, 1.058331, 8.795653], [3.796739, 1.051406, 17.102151], [1.66081, 4.278288, 47.507432], [1.790858, 4.494819, 7.817344], [1.797724, 4.487894, 16.123842], [4.52271, 3.808459, 8.805114], [4.529576, 3.801534, 17.111612], [0.644666, 0.159232, 2.118283], [0.651532, 0.152307, 10.424781], [0.658398, 0.145382, 18.731279], [2.159757, 2.942909, 2.08167], [2.166623, 2.935984, 10.388168], [2.173489, 2.929059, 18.694666], [1.039632, 1.725514, 4.60907], [1.046498, 1.718589, 12.915568], [1.053364, 1.711664, 21.222066], [3.827602, 1.05921, 3.694152], [3.834468, 1.052285, 12.00065], [3.841334, 1.04536, 20.307148], [1.746263, 4.500865, 4.612346], [1.753129, 4.49394, 12.918844], [1.759995, 4.487015, 21.225342], [4.534234, 3.834562, 3.697428], [4.5411, 3.827637, 12.003926], [4.547966, 3.820712, 20.310424], [4.9292, 5.400844, 6.188215], [4.936066, 5.393919, 14.494713], [3.414109, 2.617166, 6.224828], [3.420975, 2.610241, 14.531326], [3.427841, 2.603316, 22.837824], [0.0, -0.0, -0.0], [0.006866, -0.006925, 8.306498], [0.013732, -0.01385, 16.612996], [2.790366, 2.776575, 8.306498], [2.797232, 2.76965, 16.612996], [0.003433, -0.003462, 4.153249], [0.010299, -0.010387, 12.459747], [0.017165, -0.017312, 20.766245], [2.786933, 2.780038, 4.153249], [2.793799, 2.773113, 12.459747], [2.800665, 2.766188, 20.766245], [2.848616, 5.351831, 2.095395], [2.855482, 5.344906, 10.401893], [2.862348, 5.337981, 18.708391], [5.512965, 2.577096, 2.102459], [5.519831, 2.570171, 10.408957], [-0.040303, 2.563246, 18.715455], [2.72525, 0.208244, 6.211103], [2.732116, 0.201319, 14.517601], [0.060901, 2.98298, 6.204039], [0.067767, 2.976055, 14.510537], [0.074633, 2.96913, 22.817035], [1.345988, 1.517144, 24.531803], [1.302276, 1.454248, 32.271408], [1.258564, 1.391352, 40.011013], [3.935114, 1.215751, 25.080974], [3.891402, 1.152855, 32.820579], [3.84769, 1.089959, 40.560184], [3.92716, 1.250519, 0.303203], [1.647794, 4.281713, 24.474568], [1.604082, 4.218817, 32.214173], [1.56037, 4.155921, 39.953778], [4.23692, 3.98032, 25.023739], [4.193208, 3.917424, 32.763344], [4.149496, 3.854528, 40.502949], [4.228966, 4.015088, 0.245968], [0.429151, -0.088171, 26.794754], [0.385439, -0.151067, 34.534359], [0.341727, 5.353037, 42.273964], [2.470137, 2.89265, 26.631237], [2.426425, 2.829754, 34.370842], [2.382713, 2.766858, 42.110447], [1.234431, 1.351125, 28.918818], [1.190719, 1.288229, 36.658423], [1.147007, 1.225333, 44.398028], [4.056732, 1.125211, 28.323424], [4.01302, 1.062315, 36.063029], [3.969308, 0.999419, 43.802634], [1.482464, 4.309357, 28.971724], [1.438752, 4.246461, 36.711329], [1.39504, 4.183565, 44.450934], [4.304764, 4.083443, 28.376329], [4.261052, 4.020547, 36.115934], [4.21734, 3.957651, 43.855539], [5.153757, 0.018635, 22.760788], [5.110045, -0.044261, 30.500393], [5.066333, -0.107157, 38.239998], [5.022621, -0.170053, 45.979603], [3.069059, 2.541918, 30.66391], [3.025347, 2.479022, 38.403515], [2.981635, 2.416126, 46.14312], [0.007954, -0.034768, 24.777771], [-0.035758, -0.097664, 32.517376], [-0.07947, -0.16056, 40.256981], [2.791454, 2.748732, 24.777771], [2.747742, 2.685836, 32.517376], [2.70403, 2.62294, 40.256981], [2.7835, 2.7835, -0.0], [-0.013902, -0.066216, 28.647574], [-0.057614, -0.129112, 36.387179], [-0.101326, -0.192008, 44.126784], [2.769598, 2.717284, 28.647574], [2.725886, 2.654388, 36.387179], [2.682174, 2.591492, 44.126784], [2.814238, 5.349082, 26.698654], [2.770526, 5.286186, 34.438259], [2.726814, 5.22329, 42.177864], [-0.063736, 2.664798, 26.716399], [5.459552, 2.601902, 34.456004], [5.41584, 2.539006, 42.195609], [2.76867, 0.148382, 22.856888], [2.724958, 0.085486, 30.596493], [2.681246, 0.02259, 38.336098], [2.637534, -0.040306, 46.075703], [0.035932, 2.76977, 30.578748], [-0.00778, 2.706874, 38.318353], [-0.051492, 2.643978, 46.057958]]}, "structure_after_relaxing_A": {"symbols": ["O", "O", "O", "O", "O", "O", "O", "O", "O", "O", "O", "O", "O", "O", "O", "O", "O", "O", "O", "O", "O", "O", "O", "O", "O", "O", "O", "O", "O", "O", "O", "O", "O", "In", "In", "In", "Sc", "Sc", "Sc", "Sc", "Sc", "Sc", "Sc", "Sc", "Bi", "Bi", "Bi", "Bi", "Bi", "Bi", "Bi", "Bi", "Bi", "Bi", "Bi", "O", "O", "O", "O", "O", "O", "O", "O", "O", "O", "O", "O", "O", "O", "O", "O", "O", "O", "O", "O", "O", "O", "O", "O", "O", "O", "O", "O", "O", "O", "O", "O", "O", "O", "O", "O", "O", "O", "O", "Sn", "Sn", "Sn", "Ge", "Ge", "Ge", "Ge", "Ge", "Ge", "Ge", "Sn", "Sn", "Sn", "Ca", "Ca", "Ca", "Pb", "Pb", "Pb", "Ca", "Ca", "Ca", "Ca", "Pb", "Pb", "Pb"], "cell": [[5.567, 0.0, 0.0], [0.0, 5.567, 0.0], [-0.123182, -0.223456, 47.996586]], "positions": [[1.148365, 1.486757, 47.83911], [1.058022, 1.744692, 7.807883], [1.062348, 1.740901, 16.125641], [3.789873, 1.058331, 8.795653], [3.785911, 1.043904, 17.113417], [1.791568, 4.219199, 47.825524], [1.790858, 4.494819, 7.817344], [1.795474, 4.485639, 16.118923], [4.52271, 3.808459, 8.805114], [4.533138, 3.803299, 17.137068], [0.569349, 0.093594, 2.111042], [0.651532, 0.152307, 10.424781], [0.664175, 0.148911, 18.738484], [2.30248, 2.940111, 2.020209], [2.166623, 2.935984, 10.388168], [2.181884, 2.937217, 18.709125], [1.068672, 1.714704, 4.557756], [1.046498, 1.718589, 12.915568], [1.101121, 1.66967, 21.176143], [3.948149, 1.130104, 3.61368], [3.834468, 1.052285, 12.00065], [3.816393, 1.018852, 20.362363], [1.780012, 4.50032, 4.578497], [1.753129, 4.49394, 12.918844], [1.630879, 4.380086, 21.341219], [4.552315, 3.818355, 3.736038], [4.5411, 3.827637, 12.003926], [4.57087, 3.783344, 20.408098], [4.930606, 5.389094, 6.18758], [4.936066, 5.393919, 14.494713], [3.420734, 2.605483, 6.220602], [3.420975, 2.610241, 14.531326], [3.217364, 2.59623, 22.909038], [0.044323, -0.071056, 0.021097], [0.006866, -0.006925, 8.306498], [0.014317, -0.014685, 16.619688], [2.790366, 2.776575, 8.306498], [2.800622, 2.778041, 16.627076], [-0.001519, -0.030434, 4.149278], [0.010299, -0.010387, 12.459747], [0.022398, -0.00333, 20.796523], [2.821381, 2.764829, 4.139653], [2.793799, 2.773113, 12.459747], [2.80584, 2.769146, 20.819369], [2.78568, 5.298745, 1.975082], [2.855482, 5.344906, 10.401893], [2.87096, 5.363866, 18.723885], [5.450581, 2.484787, 2.135244], [5.519831, 2.570171, 10.408957], [-0.011504, 2.56606, 18.752325], [2.720284, 0.187619, 6.210998], [2.732116, 0.201319, 14.517601], [0.061422, 2.965929, 6.16959], [0.067767, 2.976055, 14.510537], [0.205051, 3.045523, 22.689425], [1.264024, 1.56918, 24.382106], [1.302276, 1.454248, 32.271408], [1.257961, 1.397536, 40.02077], [3.851984, 1.188945, 25.122092], [3.891402, 1.152855, 32.820579], [3.849517, 1.100705, 40.566545], [3.86322, 1.249092, 0.474055], [1.577229, 4.247202, 24.371888], [1.604082, 4.218817, 32.214173], [1.559169, 4.163231, 39.959045], [4.210017, 3.980431, 25.084096], [4.193208, 3.917424, 32.763344], [4.147429, 3.864913, 40.507753], [4.341745, 3.83099, 0.521961], [0.434204, -0.093067, 26.766017], [0.385439, -0.151067, 34.534359], [0.338348, 5.384719, 42.292275], [2.415897, 2.888818, 26.601317], [2.426425, 2.829754, 34.370842], [2.381353, 2.78275, 42.125868], [1.223245, 1.348904, 28.913701], [1.190719, 1.288229, 36.658423], [1.12932, 1.279401, 44.422502], [4.038535, 1.104388, 28.328793], [4.01302, 1.062315, 36.063029], [3.948736, 1.021017, 43.806343], [1.487361, 4.31506, 28.947973], [1.438752, 4.246461, 36.711329], [1.4216, 4.235966, 44.469495], [4.309771, 4.069378, 28.361335], [4.261052, 4.020547, 36.115934], [4.223107, 3.972269, 43.871268], [5.035917, -0.132589, 22.808578], [5.111136, -0.057809, 30.49544], [5.066333, -0.107157, 38.239998], [5.012519, -0.069217, 45.971512], [3.064072, 2.546594, 30.653038], [3.025347, 2.479022, 38.403515], [3.017624, 2.409412, 46.201057], [-0.052524, 0.005618, 24.767564], [-0.035758, -0.097664, 32.517376], [-0.080496, -0.155429, 40.263985], [2.821482, 2.747071, 24.727203], [2.747742, 2.685836, 32.517376], [2.702611, 2.631639, 40.267575], [2.760045, 2.775642, 0.10057], [-0.017596, -0.0624, 28.637354], [-0.057614, -0.129112, 36.387179], [-0.108516, -0.184675, 44.147663], [2.761034, 2.706486, 28.625211], [2.725886, 2.654388, 36.387179], [2.683054, 2.62552, 44.157557], [2.808075, 5.324363, 26.733235], [2.770526, 5.286186, 34.438259], [2.724412, 5.236129, 42.184071], [-0.062303, 2.69424, 26.690829], [5.459552, 2.601902, 34.456004], [5.412375, 2.533536, 42.209385], [2.734047, 0.216283, 22.841641], [2.723364, 0.086299, 30.591491], [2.681246, 0.02259, 38.336098], [2.652279, 0.005093, 46.041018], [0.03003, 2.776262, 30.573965], [-0.00778, 2.706874, 38.318353], [-0.074153, 2.557407, 46.097838]]}}, "run_times": ["r²SCAN relaxation of a strained layer in the DFT code, 4 runs (20 atoms): 40 to 85 s each on 16 vCPUs (AMD EPYC).", "r²SCAN bands and permittivity of a strained layer in the DFT code, 2 runs (20 atoms): 95 to 110 s each on 16 vCPUs (AMD EPYC).", "r²SCAN, HSE06, dielectric-dependent hybrid and spin–orbit levels of a strained layer in the DFT code, 2 runs (20 atoms): 249 to 282 s each on 16 vCPUs (Intel Xeon).", "r²SCAN relaxation of the superlattice (120 atoms): 393 s on 16 vCPUs (Intel Xeon)."]}